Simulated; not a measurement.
{"formula": "NaC3H2O3N3·H2O", "space_group": "P-1", "property": "Seebeck coefficient against doping and temperature", "of": {"carriers": "holes"}, "method": {"name": "Boltzmann equation at a constant relaxation time, on r²SCAN's bands with spin–orbit coupling and without rVV10", "program": "The DFT code and BoltzTraP2 26.3.1", "known_error": "In our only tests with gaps over 1 eV in r²SCAN, on three oxides and TiCoSb, whose gaps reach 2.2 eV, it fell short of all 14 measured coefficients, typically by a third. Our checks add no k-points between the lines that a note describes, so a value can occasionally be off by several times what they show, above all where many bands cross near an edge, as in a supercell."}, "notes": ["Each mass is that of one parabolic band with as many holes and the same conductivity or Seebeck coefficient.", "The values without an axis are for grains of all orientations side by side. In so low a symmetry the axes are the conductivity's principal ones, which are found anew at each doping and temperature.", "While one sign of carrier conducts, the coefficient depends on how the relaxation time changes with energy, and not on its length. The second set of values has scattering in proportion to the density of states, which in doped crystals missed measurements by more, nearly always falling short, and sometimes had the wrong sign.", "Doping only moves the Fermi level in the static crystal's bands, which is crude at 10²¹ per cm³. Phonon drag and polarons are left out, and whether the crystal can be so doped or so heated isn't calculated.", "The remaining notes are on the crystal's structure and ground state.", "The gap in r²SCAN+rVV10 is typically 20 to 30% too narrow, by our tests."], "caution": "Some of these results are doubtful; see the notes after them.", "structure": {"cell": {"a": 3.474, "b": 9.087, "c": 9.129, "alpha": 91.43, "beta": 100.48, "gamma": 91.43}, "sites": [["Na", "2i", 0.1708, 0.3786, 0.3697], ["C", "2i", 0.1945, 0.9934, 0.3028], ["C", "2i", 0.2491, 0.7309, 0.3431], ["C", "2i", 0.3859, 0.8227, 0.1233], ["O", "2i", 0.1244, 0.1184, 0.346], ["O", "2i", 0.2297, 0.6328, 0.4349], ["O", "2i", 0.3999, 0.5825, 0.7946], ["O", "2i", 0.492, 0.8097, 0.0009], ["N", "2i", 0.1613, 0.8726, 0.3852], ["N", "2i", 0.3094, 0.9644, 0.1712], ["N", "2i", 0.3528, 0.7078, 0.2104], ["H", "2i", 0.0749, 0.8839, 0.4869], ["H", "2i", 0.3633, 0.0515, 0.1059], ["H", "2i", 0.4831, 0.4821, 0.8189], ["H", "2i", 0.451, 0.6443, 0.8854]], "relaxed_in": "r²SCAN+rVV10", "starting_structure": "a measured one from the Crystallography Open Database"}, "values": {"net_doping_per_cm3": [1e+18, 1e+19, 1e+20, 1e+21], "seebeck_coefficient_microvolt_per_K": {"300 K": [788, 590, 391, 193], "600 K": [841, 643, 444, 246], "900 K": [871, 673, 474, 276]}, "seebeck_coefficient_with_scattering_by_density_of_states_microvolt_per_K": {"300 K": [779, 580, 382, 186], "600 K": [839, 640, 442, 244], "900 K": [881, 683, 485, 287]}, "seebeck_coefficient_by_axis_microvolt_per_K": {"best conducting": {"300 K": [770, 571, 373, 174], "600 K": [823, 625, 426, 229], "900 K": [859, 661, 462, 266]}, "second": {"300 K": [802, 604, 405, 205], "600 K": [838, 640, 441, 240], "900 K": [877, 679, 480, 283]}, "third": {"300 K": [812, 614, 415, 218], "600 K": [873, 675, 476, 277], "900 K": [882, 683, 484, 280]}}, "conductivity_over_relaxation_time_1e18_per_ohm_m_s": {"300 K": [0.0015, 0.015, 0.15, 1.4], "600 K": [0.00094, 0.0094, 0.093, 0.88], "900 K": [0.00069, 0.0069, 0.069, 0.66]}, "conductivity_over_relaxation_time_by_axis_1e18_per_ohm_m_s": {"best conducting": {"300 K": [0.0023, 0.022, 0.22, 1.9], "600 K": [0.0012, 0.012, 0.12, 1.1], "900 K": [0.00082, 0.0082, 0.081, 0.77]}, "second": {"300 K": [0.0014, 0.014, 0.14, 1.3], "600 K": [0.00089, 0.0089, 0.089, 0.84], "900 K": [0.00065, 0.0065, 0.065, 0.63]}, "third": {"300 K": [0.00094, 0.0094, 0.093, 0.88], "600 K": [0.00074, 0.0074, 0.073, 0.71], "900 K": [0.00061, 0.0061, 0.061, 0.59]}}, "fermi_level_below_the_valence_band_top_eV": {"300 K": [-0.19, -0.13, -0.07, -0.01], "600 K": [-0.43, -0.31, -0.19, -0.07], "900 K": [-0.68, -0.5, -0.33, -0.14]}, "conductivity_mass_in_electron_masses": {"300 K": [18, 18, 19, 21], "600 K": [30, 30, 30, 32], "900 K": [41, 41, 41, 43]}, "seebeck_mass_in_electron_masses": {"300 K": [9.8, 9.8, 9.7, 9.1], "600 K": [7.4, 7.4, 7.3, 7.0], "900 K": [6.2, 6.2, 6.2, 6.0]}, "highest_power_factor_over_relaxation_time_1e10_W_per_m_K2_s": {"300 K": 5.1, "600 K": 5.3, "900 K": 5.0}, "doping_at_that_power_factor_per_cm3": {"300 K": 1e+21, "600 K": 1e+21, "900 K": 1e+21}, "seebeck_coefficient_at_that_power_factor_microvolt_per_K": {"300 K": 193, "600 K": 246, "900 K": 276}, "gap_of_these_bands_eV": 5.17}, "ground_state": {"method": "r²SCAN+rVV10", "program": "dft", "energy_above_hull_meV_per_atom": 5, "magnetic_order": "none"}, "notes_on_the_results": {"notes": ["The holes are so heavy that they may hop rather than move in bands, which the calculation assumes.", "The bands have a gap of 5.17 eV, against a gap of 5.17 eV without spin–orbit coupling.", "Within 0.3 eV of their top, the valence bands have maxima at the zone-boundary point k = (0, 0.5, −0.5) (one valley), at Γ (one valley, 0.06 eV lower), at Γ (one valley, 0.14 eV lower), at the zone-boundary point k = (0, 0, 0.5) (one valley, 0.21 eV lower) and further off at other points. Here k is in the reciprocal axes of the conventional cell. Valleys with a barrier of under 15 meV between them count as one. Where two bands cross, the interpolation can make the crossing look like a valley.", "The sums count the calculated bands' states within 1.2 eV of the band edges, with BoltzTraP2's limit on the Fermi function's argument (fd._FD_XMAX) set to 60. For the second set, our script finds the mean squared velocity at each energy in bins of 0.005 meV, on up to eight randomly shifted k-meshes.", "BoltzTraP2 interpolated the bands from 292 k-points that symmetry leaves distinct, and misses further points near the edges by about 1 meV. The crystal's lattice planes lie up to 9.1 Å apart, so each k-point near a band edge was put on a line of 12 across the zone, at right angles to those planes. As a check, the sums were repeated with lines of half as many, and with a Fourier series that is smoother from one line to the next, each time with other random shifts. That changes the given tables of Seebeck coefficients and conductivities by 4% or less, with a coefficient's size taken as at least 86 μV/K and at most 500.", "The highest power factor is sought among the dopings of 10¹⁷ to 10²¹ per cm³ that give the coefficient the carriers' own sign, and leave the Fermi level within 0.5 eV of the gap. At 300, 600 and 900 K it is still rising at one of those limits.", "The remaining notes are on the crystal's structure and ground state.", "Its volume ends 5% smaller than in the measured structure from which it began. The calculation leaves out thermal and zero-point expansion."]}, "run_times": {"this_property": ["r²SCAN single point, 2 runs (30 atoms): 7 s (40 k-points) and 12 s (144 k-points) on 16 vCPUs (AMD EPYC).", "r²SCAN single point with band energies, 2 runs (30 atoms, 40 k-points): 12 s (bands at 45 k-points) and 25 s (bands at 102 k-points) on 16 vCPUs (AMD EPYC).", "r²SCAN+SOC single point with band energies, 2 runs (30 atoms, 40 k-points): 19 s (bands at 36 k-points) and 33 s (bands at 74 k-points) on 16 vCPUs (AMD EPYC).", "r²SCAN+SOC single point with band energies (30 atoms, 40 k-points, bands at 224 k-points): 1.9 min on 16 vCPUs (Intel Xeon).", "BoltzTraP2, band interpolation and Boltzmann transport, 3 runs (30 atoms, 19 bands): from 23 s (148 irreducible k-points) to 33 s (292 irreducible k-points) on 4 vCPUs (Intel Xeon), summing to 82 s.", "BoltzTraP2, band interpolation and search for valleys (30 atoms, 19 bands, 74 irreducible k-points): 2 s on 4 vCPUs (Intel Xeon).", "Together these used 64 vCPU-minutes."]}}